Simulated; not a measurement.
{"material": "amorphous SiO₂/largely crystalline HfO₂ with an oxide layer of 50% Li and 50% Mg", "family": "dipole layers between amorphous silica and largely crystalline hafnia", "design": {"dopant": "Li", "codopant": "Mg", "share": 50}, "added_cations_1e14_per_cm2": {"Li": 3.63, "Mg": 3.63}, "method": "Learned potentials made this structure. NEP89 quenched the two films, and PET-MAD relaxed them, and then, with every mass set to 25 u, melted the middle of the stack at 5000 K, held it at 3200 K for 4.5 ps, cooled it to 1400 K in 9 ps and then to 100 K, and relaxed it. r²SCAN at 500 eV (PAW, Γ point, dipole correction) then relaxed it for up to 12 steps, towards 0.12 eV/Å. Atoms tagged 0 stayed where the potentials put them, and those tagged 2 moved as one body. The undoped stacks' and crystalline oxides' values were calculated beforehand in the DFT code, with the same PAW files. A threshold shift is the vacuum step of a blank, which is the same stack with a layer of HfO₂, less this stack's.", "check_against_measurements": "This method missed its check: for six elements, differences between mean shifts were 0.32 V off, where 0.25 was allowed and predicting no change gives 0.44. That supports a large change's direction, and not its size. The other quantities are unchecked. No measured shift was compared for Li.", "limits": "There is no silicon channel, gate metal or fixed charge, and the layer was put at the interface by hand. The potentials have no explicit long-range electrostatics. PET-MAD's energies favour large dipoles more than r²SCAN's do, so it probably exaggerates differences between layers. The slab's free faces can set its gap. The melt's height is fixed by an assumed volume for each oxide, which the added thickness mostly repeats.", "note": "This is one small glass. Its step scatters from glass to glass by 0.6 to 1.2 V, depending on the layer, so only the mean of many is a prediction. A state's shares are as the DFT code divides it among the atoms, and another division would give other shares.", "zero_of_the_shifts": "The blank only adds HfO₂ to HfO₂, which should shift nothing, yet its vacuum step lies 0.26 ± 0.05 V from that of the stack with no layer, for an unknown cause. So the zero of these shifts is unsure by about that much, and those from the blank were mostly more negative than the measured ones.", "threshold_shift_of_all_cells_V": {"mean": -0.678, "standard_error": 0.085, "cells": 128, "mean_from_the_stack_with_no_layer": -0.414}, "r2SCAN": {"vacuum_step_hafnia_less_silica_eV": -0.849, "slab_gap_eV": 3.576, "highest_filled_state_shares": {"O": 0.9, "Si": 0.01, "Hf": 0.07, "Mg": 0.0, "Li": 0.02}, "lowest_empty_state_shares": {"O": 0.4, "Si": 0.01, "Hf": 0.58, "Mg": 0.01, "Li": 0.0}, "threshold_shift_V": -0.565, "largest_force_left_eV_per_angstrom": 0.097, "dopants": {"Li": {"effective_coordination_number": 2.83, "oxygen_bond_angstrom": 1.928, "share_of_its_oxygens_on_Si": 0.5, "share_of_its_oxygens_on_Hf": 0.7}, "Mg": {"effective_coordination_number": 3.67, "oxygen_bond_angstrom": 1.984, "share_of_its_oxygens_on_Si": 0.64, "share_of_its_oxygens_on_Hf": 0.5}}, "Si_O_Si_bridges": 40, "oxygens_on_one_Si": 16, "O_O_bonds": 0}, "structure_from_the_learned_potentials": {"cell_angstrom": [10.5, 10.5, 28.0], "elements": "O O O O O Si Si O Si Si Si O Si Si O O O Si O Si Si O O Si Si Si O O O O O Si O O O O O O O O Si O O O Si O O O O O O O O Si O O O Si Si O Si Si Si O Si O Si O O O O O Hf O O O Hf O Hf O O O O O O O Hf O O O Hf Hf O O O O Hf O O O O O O Hf Hf O Hf O Hf O O Hf O O Hf Hf O O Hf O Hf O Hf O Hf O Hf O O Hf O Hf O O Hf O O O O O O O Hf Hf Mg Li O Li O Li Mg O O Mg O Li Mg O", "tags": "10101100000011110010110100110001001100111010000101011100101101001011011021122222121211221221222121211111111222211122211221121112221212122121121111111111111111", "positions_angstrom": [[8.845, 7.61, 10.793], [6.463, 9.793, 5.398], [8.504, 5.711, 12.522], [7.145, 3.904, 5.778], [5.054, 4.356, 17.308], [9.177, 0.914, 9.093], [5.062, 9.721, 6.236], [4.737, 3.018, 6.322], [2.286, 0.317, 6.315], [1.471, 7.931, 7.584], [6.609, 5.971, 8.671], [3.157, 4.156, 8.052], [6.458, 3.529, 13.553], [4.194, 1.596, 13.021], [1.345, 8.307, 9.17], [3.076, 4.33, 15.559], [5.326, 6.929, 8.296], [5.747, 4.28, 6.513], [3.705, 6.148, 12.733], [3.699, 2.698, 7.511], [2.135, 9.118, 10.351], [5.347, 0.491, 13.457], [3.79, 0.089, 5.679], [4.961, 5.947, 17.594], [8.681, 3.822, 6.346], [6.807, 9.943, 8.665], [3.13, 7.934, 10.949], [6.187, 8.605, 14.269], [4.597, 8.189, 6.126], [6.177, 4.528, 8.064], [0.676, 4.201, 8.69], [3.526, 1.493, 9.974], [8.748, 3.639, 7.966], [8.982, 10.395, 5.458], [2.408, 2.69, 10.115], [6.902, 5.938, 10.257], [1.889, 9.407, 7.027], [8.011, 6.479, 7.95], [9.651, 2.257, 9.882], [7.501, 0.917, 9.034], [2.163, 4.154, 9.366], [4.516, 2.015, 8.73], [4.112, 6.125, 18.978], [9.978, 0.842, 7.674], [9.97, 1.032, 6.059], [5.452, 10.163, 7.775], [8.366, 7.775, 5.635], [4.397, 1.452, 11.381], [2.732, 6.909, 7.332], [2.926, 10.48, 9.799], [0.962, 0.732, 5.451], [4.777, 3.034, 13.494], [1.221, 9.575, 11.595], [2.617, 6.488, 11.613], [9.45, 2.54, 5.699], [2.49, 1.681, 7.189], [7.977, 9.975, 12.109], [7.912, 9.303, 5.976], [8.353, 9.134, 10.78], [6.831, 9.134, 10.04], [9.066, 6.73, 6.69], [8.377, 6.041, 10.978], [4.341, 6.862, 6.986], [4.889, 5.607, 6.082], [5.962, 10.133, 14.756], [9.337, 5.275, 6.008], [9.714, 3.768, 9.24], [7.477, 0.184, 14.98], [0.046, 7.358, 7.02], [2.428, 5.346, 10.43], [9.313, 4.954, 10.226], [7.828, 9.237, 7.61], [9.572, 9.327, 21.062], [9.59, 9.195, 18.902], [0.786, 9.952, 15.015], [0.185, 0.578, 20.783], [6.904, 7.577, 22.154], [5.752, 2.327, 22.593], [4.313, 2.325, 21.073], [2.944, 9.319, 22.535], [4.277, 9.291, 18.922], [0.5, 5.828, 22.599], [9.669, 8.16, 13.541], [5.753, 5.831, 22.593], [6.978, 1.528, 17.818], [9.012, 3.537, 16.754], [6.904, 4.078, 22.159], [2.943, 5.822, 22.547], [1.452, 4.305, 17.675], [0.186, 4.076, 20.786], [9.569, 2.328, 21.065], [2.931, 7.837, 18.434], [2.907, 0.576, 20.588], [5.432, 4.075, 20.777], [2.944, 2.318, 22.552], [7.159, 2.922, 14.878], [9.571, 5.828, 21.062], [9.603, 2.253, 18.998], [0.5, 2.325, 22.602], [6.1, 5.056, 13.946], [4.384, 2.034, 18.585], [4.937, 10.425, 16.043], [0.67, 4.799, 14.808], [3.226, 3.255, 17.369], [1.747, 5.829, 16.154], [7.037, 2.872, 12.229], [8.751, 1.855, 15.558], [5.434, 7.574, 20.767], [4.315, 5.824, 21.072], [2.91, 7.563, 20.587], [8.191, 2.331, 22.531], [8.049, 7.634, 18.353], [2.261, 9.41, 17.16], [9.251, 5.867, 18.847], [1.652, 7.573, 22.172], [1.651, 4.072, 22.178], [8.16, 4.077, 20.574], [0.873, 7.381, 15.236], [1.121, 8.655, 13.352], [8.16, 0.582, 20.574], [6.901, 0.578, 22.156], [1.174, 7.152, 17.759], [0.179, 8.892, 16.726], [8.191, 9.328, 22.523], [9.987, 4.086, 18.297], [8.9, 8.086, 16.668], [8.575, 0.481, 18.489], [2.908, 4.065, 20.594], [0.501, 9.325, 22.6], [4.317, 9.324, 21.065], [10.184, 2.111, 14.42], [1.653, 0.573, 22.174], [1.222, 6.795, 12.42], [0.188, 7.578, 20.778], [5.4, 0.26, 18.07], [5.752, 9.327, 22.586], [8.192, 5.831, 22.526], [9.622, 0.36, 16.81], [8.162, 7.575, 20.571], [6.998, 9.508, 18.392], [6.406, 6.638, 17.639], [5.43, 0.577, 20.771], [9.811, 6.145, 13.992], [2.676, 10.428, 15.438], [6.837, 1.06, 11.782], [7.58, 4.559, 15.866], [2.778, 1.41, 13.734], [6.878, 6.628, 14.447], [3.046, 9.036, 14.056], [4.429, 7.964, 13.27], [8.16, 9.18, 13.896], [2.442, 1.828, 16.317], [8.446, 6.0, 15.227], [1.433, 2.869, 14.702], [3.748, 6.75, 16.717], [6.132, 3.168, 18.394], [4.189, 4.857, 14.019], [9.418, 10.034, 9.918]]}, "structure_after_r2SCAN": {"cell_angstrom": [10.5, 10.5, 28.0], "elements": "O O O O O Si Si O Si Si Si O Si Si O O O Si O Si Si O O Si Si Si O O O O O Si O O O O O O O O Si O O O Si O O O O O O O O Si O O O Si Si O Si Si Si O Si O Si O O O O O Hf O O O Hf O Hf O O O O O O O Hf O O O Hf Hf O O O O Hf O O O O O O Hf Hf O Hf O Hf O O Hf O O Hf Hf O O Hf O Hf O Hf O Hf O Hf O O Hf O Hf O O Hf O O O O O O O Hf Hf Mg Li O Li O Li Mg O O Mg O Li Mg O", "tags": "10101100000011110010110100110001001100111010000101011100101101001011011021122222121211221221222121211111111222211122211221121112221212122121121111111111111111", "positions_angstrom": [[8.866, 7.582, 10.723], [6.463, 9.793, 5.398], [8.5, 5.711, 12.494], [7.145, 3.904, 5.778], [5.17, 4.146, 17.135], [9.181, 0.913, 9.093], [5.062, 9.721, 6.236], [4.737, 3.018, 6.322], [2.286, 0.317, 6.315], [1.471, 7.931, 7.584], [6.609, 5.971, 8.671], [3.157, 4.156, 8.052], [6.519, 3.418, 13.467], [4.247, 1.48, 12.983], [1.345, 8.285, 9.167], [3.128, 4.148, 15.47], [5.326, 6.929, 8.296], [5.747, 4.28, 6.513], [3.774, 6.07, 12.68], [3.699, 2.698, 7.511], [2.17, 9.085, 10.326], [5.421, 0.377, 13.386], [3.79, 0.089, 5.679], [5.057, 5.736, 17.407], [8.681, 3.822, 6.346], [6.807, 9.943, 8.665], [3.171, 7.897, 10.913], [6.242, 8.473, 14.222], [4.597, 8.189, 6.126], [6.177, 4.528, 8.064], [0.676, 4.201, 8.69], [3.528, 1.456, 9.949], [8.748, 3.639, 7.966], [8.982, 10.395, 5.458], [2.402, 2.648, 10.087], [6.893, 5.932, 10.254], [1.889, 9.407, 7.027], [8.011, 6.479, 7.95], [9.668, 2.25, 9.88], [7.515, 0.915, 9.0], [2.165, 4.121, 9.353], [4.516, 2.015, 8.73], [4.211, 5.879, 18.796], [9.978, 0.842, 7.674], [9.97, 1.032, 6.059], [5.452, 10.163, 7.775], [8.366, 7.775, 5.635], [4.393, 1.373, 11.348], [2.732, 6.909, 7.332], [2.944, 10.439, 9.742], [0.962, 0.732, 5.451], [4.843, 2.912, 13.448], [1.27, 9.552, 11.571], [2.684, 6.441, 11.569], [9.45, 2.54, 5.699], [2.49, 1.681, 7.189], [8.039, 9.875, 12.137], [7.912, 9.303, 5.976], [8.385, 9.106, 10.766], [6.846, 9.15, 10.049], [9.066, 6.73, 6.69], [8.376, 6.03, 10.952], [4.341, 6.862, 6.986], [4.889, 5.607, 6.082], [6.022, 10.006, 14.691], [9.337, 5.275, 6.008], [9.718, 3.754, 9.236], [7.532, 0.054, 14.913], [0.046, 7.358, 7.02], [2.471, 5.304, 10.402], [9.309, 4.942, 10.21], [7.828, 9.237, 7.61], [9.676, 9.094, 20.881], [9.71, 8.985, 18.719], [0.89, 9.829, 14.953], [0.289, 0.345, 20.602], [7.008, 7.344, 21.972], [5.856, 2.094, 22.411], [4.417, 2.093, 20.892], [3.048, 9.086, 22.354], [4.386, 9.063, 18.755], [0.604, 5.595, 22.417], [9.758, 8.058, 13.49], [5.857, 5.598, 22.411], [7.07, 1.353, 17.713], [9.124, 3.355, 16.607], [7.008, 3.845, 21.977], [3.047, 5.589, 22.365], [1.51, 4.125, 17.566], [0.29, 3.843, 20.605], [9.673, 2.095, 20.884], [3.031, 7.623, 18.282], [3.011, 0.343, 20.406], [5.537, 3.843, 20.595], [3.048, 2.085, 22.37], [7.26, 2.778, 14.751], [9.675, 5.595, 20.88], [9.716, 2.021, 18.83], [0.604, 2.092, 22.421], [6.163, 4.934, 13.889], [4.493, 1.878, 18.515], [5.007, 10.294, 15.976], [0.747, 4.651, 14.673], [3.307, 3.105, 17.309], [1.813, 5.653, 16.037], [7.073, 2.79, 12.118], [8.858, 1.704, 15.414], [5.538, 7.341, 20.586], [4.419, 5.591, 20.891], [3.014, 7.331, 20.406], [8.295, 2.098, 22.349], [8.135, 7.429, 18.166], [2.333, 9.229, 17.081], [9.328, 5.668, 18.666], [1.756, 7.34, 21.991], [1.755, 3.84, 21.997], [8.264, 3.844, 20.392], [0.959, 7.232, 15.133], [1.203, 8.575, 13.301], [8.264, 0.349, 20.392], [7.005, 0.345, 21.975], [1.268, 6.952, 17.638], [0.262, 8.737, 16.635], [8.295, 9.095, 22.342], [10.065, 3.874, 18.174], [8.962, 7.966, 16.491], [8.658, 0.276, 18.322], [3.012, 3.832, 20.413], [0.605, 9.092, 22.418], [4.421, 9.091, 20.883], [10.285, 1.942, 14.268], [1.757, 0.341, 21.993], [1.283, 6.718, 12.361], [0.292, 7.345, 20.597], [5.499, 0.09, 18.007], [5.857, 9.094, 22.405], [8.296, 5.598, 22.344], [9.706, 0.204, 16.653], [8.266, 7.342, 20.39], [7.095, 9.307, 18.251], [6.49, 6.448, 17.453], [5.535, 0.345, 20.59], [9.895, 6.036, 13.921], [2.771, 10.283, 15.402], [6.892, 0.941, 11.841], [7.682, 4.371, 15.769], [2.847, 1.282, 13.713], [6.975, 6.472, 14.39], [3.144, 8.922, 13.988], [4.529, 7.843, 13.254], [8.225, 9.009, 13.902], [2.534, 1.665, 16.292], [8.551, 5.829, 15.17], [1.513, 2.723, 14.633], [3.841, 6.553, 16.55], [6.216, 2.987, 18.286], [4.256, 4.747, 13.951], [9.428, 10.037, 9.916]]}, "run_times": ["melt and quench of 2 cells with the learned potential PET-MAD, 64 runs (158 atoms): 2,810 to 4,881 s each on 4 vCPUs (AMD EPYC, Intel Xeon).", "r²SCAN relaxation, 128 runs (158 atoms): 86 to 916 s each on 16 vCPUs (AMD EPYC, Intel Xeon).", "HSE06 single point, 4 runs (158 atoms): 367 to 1,049 s each on 16 vCPUs (AMD EPYC, Intel Xeon)."]}